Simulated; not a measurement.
{"formula": "AgGaGeO4", "space_group": "I-4", "property": "band gap under pressure", "method": {"name": "r²SCAN, from cells of slightly less and more volume with the shape and atoms relaxed, at 0 K", "program": "dft", "known_error": "In our tests of r²SCAN on nine mostly stiff crystals without moments, the gap's dE/d ln V was on average 1.0 eV from the measured one and its dE/dP 7 meV per GPa, though a soft crystal's error per GPa can be many times that."}, "notes": ["The remaining notes are on the crystal's structure and ground state.", "r²SCAN puts Cu's and Ag's filled d levels too high, so such a compound's gap is typically 0.8 to 1.5 eV too narrow, and can close."], "caution": "Some of these results are doubtful; see the notes after them.", "structure": {"cell": {"a": 5.148, "c": 7.786}, "sites": [["Ag", "2a", 0, 0, 0], ["Ga", "2b", 0, 0, 0.5], ["Ge", "2c", 0, 0.5, 0.25], ["O", "8g", 0.1525, 0.2603, 0.3738]], "relaxed_in": "r²SCAN", "starting_structure": "a calculated one from the Alexandria database"}, "values": {"gap_slope_with_pressure_meV_per_GPa": -21.3, "gap_slope_with_log_volume_eV": 1.59, "least_direct_gap_slope_with_log_volume_eV": 0.43, "hydrostatic_bulk_modulus_GPa": 74.8}, "ground_state": {"method": "r²SCAN", "program": "dft", "energy_above_hull_meV_per_atom": 67, "band_gap_eV": 1.62, "magnetic_order": "none"}, "notes_on_the_results": {"notes": ["With 2% less and more volume (steps of 0.02 in ln V), and the shape and atoms relaxed, the pressure changes by +1.54 and −1.45 GPa, which is a bulk modulus of 74.8 GPa. Each 1% of volume changes a by 0.24% and c by 0.53%.", "The r²SCAN gap changes by −32 meV when squeezed and by +32 meV when stretched, so dE/d ln V is 1.59 eV and dE/dP is −21.3 meV per GPa.", "The least direct gap changes by −7 meV when squeezed and by +10 meV when stretched, so its dE/d ln V is 0.43 eV and its dE/dP is −5.7 meV per GPa.", "A slope of under 1 eV in the volume is within the method's error, so even its sign is unsure."]}, "run_times": {"this_property": ["r²SCAN relaxation in a fixed cell, 7 runs (7 atoms, 7×7×7 k-mesh): from 14 s (1 step) to 28 s (4 steps) on 4 vCPUs (AMD EPYC), summing to 2.2 min.", "r²SCAN single point with band energies, 3 runs (7 atoms, 5×5×5 k-mesh, bands at 43 k-points): 8 to 9 s each on 4 vCPUs (AMD EPYC), summing to 26 s.", "Together these used 11 vCPU-minutes."]}}